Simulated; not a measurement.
{"formula": "LiTiF5", "space_group": "C2/c", "property": "band gap", "method": {"name": "HSE06, without phonons or spin–orbit coupling, but for the values that name the coupling", "program": "dft", "known_error": "We have no test on such crystals, and in our tests on other compounds of early transition metals HSE06 was usually wider than the measured gap, mostly an edge of absorption, by 0.4 to 1.0 eV."}, "notes": ["Coordinates of k are in the reciprocal axes of the conventional cell."], "values": {"band_gap_eV": 6.38, "gap_type": "indirect", "valence_top_at": "Γ", "conduction_bottom_at": "zone-boundary point k = (0.5, 0.5, 0)", "least_direct_gap_eV": 6.41, "least_direct_gap_at": "Γ", "band_gap_with_spin_orbit_eV": 6.37}, "structure": {"cell": {"a": 8.129, "b": 6.733, "c": 7.559, "beta": 118.66}, "sites": [["Li", "4e", 0, 0.4414, 0.25], ["Ti", "4a", 0, 0, 0], ["F", "4e", 0, 0.9296, 0.25], ["F", "8f", 0.0299, 0.2632, 0.4564], ["F", "8f", 0.2445, 0.4653, 0.861]], "relaxed_in": "r²SCAN", "starting_structure": "a calculated one from the Alexandria database"}, "ground_state": {"method": "r²SCAN", "program": "dft", "energy_above_hull_meV_per_atom": 12, "band_gap_eV": 4.74, "magnetic_order": "none"}, "notes_on_the_results": {"notes": ["The gap with spin–orbit coupling is HSE06's, less the 0.01 eV that the coupling takes from the gap in r²SCAN on this structure."]}, "run_times": {"this_property": ["HSE06 single point with band energies (14 atoms, 32 k-points, bands at 2 k-points): 13 s on 16 vCPUs (AMD EPYC).", "r²SCAN+SOC single point with band energies (14 atoms, 63 k-points, with a search for the band edges over many further k-points): 8 s on 16 vCPUs (AMD EPYC).", "Together these used 5.6 vCPU-minutes.", "Of these, the runs added for a study of the band edges with spin–orbit coupling (methods run: r²SCAN+SOC) used 2.1 vCPU-minutes.", "A calculation may also rest on runs that weren't added for it."]}}